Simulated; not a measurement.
{"formula": "Fr4Mn3F10", "space_group": "I4/mmm", "property": "effective masses", "method": {"name": "r²SCAN+U without spin–orbit coupling or phonons, as the bare bands' conductivity masses, averaged over each edge's carriers at 300 K", "program": "The DFT code and BoltzTraP2 26.3.1"}, "notes": ["A carrier's mass is the harmonic mean over directions.", "The distance to the next band is the least at one k-point, among the states within 0.1 eV of the edge.", "The moments are held in their order, which a real crystal may have lost at 300 K. Another order, even of nearly the same energy, can halve or double a heavy mass.", "These masses can depend strongly on the U, and with the same U two codes differed by a quarter in one of our tests. Real carriers in such a crystal may hop as small polarons, which are left out.", "The remaining notes are on the crystal's structure and ground state.", "Nearly all the compounds of Fr from which the hull is built are copies of like elements' compounds, so a missing competing phase is likelier than usual.", "In our tests on five chlorides and bromides, the gap in r²SCAN with a U was up to 1.5 eV too narrow. We have tested no fluoride, whose gap may be several eV too narrow.", "r²SCAN+U can choose the wrong magnetic order, or give one to a crystal that really has none."], "caution": "Some of these results are doubtful; see the notes after them.", "structure": {"cell": {"a": 4.384, "c": 32.681}, "sites": [["Fr", "4e", 0, 0, 0.2966], ["Fr", "4e", 0, 0, 0.4326], ["Mn", "2a", 0, 0, 0], ["Mn", "4e", 0, 0, 0.1337], ["F", "4c", 0, 0.5, 0], ["F", "4e", 0, 0, 0.0667], ["F", "4e", 0, 0, 0.1974], ["F", "8g", 0, 0.5, 0.1351]], "relaxed_in": "r²SCAN+U (U = 1.7 eV on Mn)", "starting_structure": "a guess, made by putting other elements into another crystal's structure, with its cell estimated from like compounds, by learned potentials and a fit to DFT's volumes"}, "values": {"electron_mass_mₑ": 0.4, "electron_masses_by_direction_mₑ": {"in the ab plane": 0.39, "along c": 0.41}, "electron_density_of_states_mass_mₑ": 0.39, "effective_density_of_conduction_states_at_300_K_per_cm3": 6.1e+18, "distance_to_the_next_conduction_band_of_its_spin_eV": 0.66, "hole_mass_mₑ": 30, "hole_masses_by_direction_mₑ": {"in the ab plane": 30, "along c": 29}, "hole_density_of_states_mass_mₑ": 14, "effective_density_of_valence_states_at_300_K_per_cm3": 1.3e+21, "distance_to_the_next_valence_band_of_its_spin_eV": 0.0}, "ground_state": {"method": "r²SCAN+U", "program": "dft", "energy_above_hull_meV_per_atom": 10, "magnetic_order": "antiferromagnetic"}, "notes_on_the_results": {"notes": ["The magnetic cell is twice as large as the crystal's primitive cell. That folds the bands, so the next band can be the same one, brought from another wavevector."], "on_the_method": {"known_error": "We have no test on magnets or on bands as narrow as its holes', whose masses depend strongly on the functional and the U, and whose real carriers often hop as small polarons."}}, "run_times": {"this_property": ["r²SCAN+U single point with band energies, 8 runs (34 atoms, 72 k-points, spin-polarised): from 1.8 min (bands at 26 k-points) to 8.9 min (bands at 160 k-points) on 16 vCPUs, summing to 39 min.", "BoltzTraP2, band interpolation and Boltzmann transport (34 atoms, 14 bands, 164 irreducible k-points): 10 s on 4 vCPUs (AMD EPYC).", "Together these used 10 vCPU-hours."]}}